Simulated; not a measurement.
{"formula": "BaZn2", "space_group": "C2/c", "property": "surface energy and work function", "of": {"face": "(0 0 1)", "termination": "Zn, with Ba at 0.71 Å beneath it as cut"}, "method": {"name": "r²SCAN on a slab", "program": "dft", "known_error": "In our r²SCAN tests, work functions were 0.2 eV too low on average and up to 0.7 (37 faces of 16 crystals), and five elements' mean surface energies within 21% of measurement; compounds' are untested."}, "notes": ["The surface stress is rough: in our test on one face of a metal, it went from 0.8 to 1.9 N/m with the mesh and the thickness.", "The cut breaks 27.8 Ba–Zn (3.30 to 3.78 Å), 8.3 Zn–Zn (2.70 to 2.91 Å) and 2.8 Ba–Ba (3.78 Å) bonds per nm², for the two new faces together.", "The slab is bare and stoichiometric. A learned potential (PET-OMat) chose its cut and starting positions, from which r²SCAN relaxed it. A reconstruction may have been missed, and no other thickness was tried."], "values": {"surface_energy_J_per_m2": 0.64, "work_function_eV": 2.68, "tensile_surface_stress_averaged_over_directions_N_per_m": 0.8, "outer_atoms_move_out_from_slab_middle_A": {"Zn": -0.38}}, "structure": {"cell": {"a": 9.519, "b": 7.549, "c": 5.049, "beta": 121.59}, "sites": [["Ba", "4e", 0, 0.1859, 0.25], ["Zn", "8f", 0.1665, 0.4046, 0.9159]], "relaxed_in": "r²SCAN", "starting_structure": "a calculated one from the Materials Project", "slab": {"atoms": 24, "thickness_A": 17.2, "surface_cell": {"a": 6.07, "b": 6.07, "gamma": 103.2}}}, "ground_state": {"method": "r²SCAN", "program": "dft", "energy_above_hull_meV_per_atom": 25, "magnetic_order": "none"}, "notes_on_the_results": {"notes": ["The remaining notes are on the crystal's structure and ground state.", "The crystal's structure is within 0.1 Å of space group Imma."]}, "run_times": {"this_property": ["The learned potential PET-OMat, first guess at the structure, which DFT may not use (6 atoms): 8 s on 4 vCPUs (AMD EPYC).", "The learned potential PET-OMat, screening and relaxations of candidate slabs, 3 runs (at most 112 atoms): from 56 s (1 face) to 2.6 min (12 faces) on 16 vCPUs (AMD EPYC), summing to 5.8 min.", "r²SCAN relaxation in a fixed cell, 3 runs (cell with vacuum): from 40 s (18 atoms, 48 k-points, 5 steps) to 76 s (24 atoms, 36 k-points, 6 steps) on 16 vCPUs (Intel Xeon), summing to 2.8 min.", "r²SCAN single point, 6 runs: from 15 s (6 atoms, 1,296 k-points) to 84 s (24 atoms, 81 k-points, cell with vacuum) on 16 vCPUs (Intel Xeon), summing to 3.9 min.", "Together these used 3.3 vCPU-hours.", "These runs were for 3 cuts of its faces together."]}}